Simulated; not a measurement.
{"formula": "GdCoSi3", "space_group": "I4mm", "property": "surface energy and work function", "of": {"face": "(1 0 1)", "terminations": ["half a plane of Gd, with Si at 0.96 Å beneath it as cut", "half a plane of Gd, with Si at 0.90 Å beneath it as cut"]}, "method": {"name": "r²SCAN on a slab", "program": "dft", "known_error": "In our r²SCAN tests on four faces of Fe and Ni, work functions were 0.25 to 1.0 eV too low, and Fe's mean surface energy matched measurement; other magnets' are untested."}, "notes": ["The slab was started in the crystal's magnetic order, and no other was tried at the face.", "The surface stress is rough: in our test on one face of a metal, it went from 0.8 to 1.9 N/m with the mesh and the thickness.", "The moments are sizes, for each element's outermost atoms, however deep those lie. Each is within a sphere whose radius is about 0.4 of its atom's shortest bond, so a change in that bond at the face changes the value by that alone.", "The cut leaves half of one plane on each side, and a face that ends in a whole plane can have very different values.", "The cut breaks 28.6 Gd–Si (2.95 to 3.18 Å), 11.9 Gd–Co (3.23 to 3.26 Å), 4.8 Co–Si (2.24 Å) and 4.8 Si–Si (2.57 Å) bonds per nm², for the two new faces together.", "The slab's two sides differ, so its energy and stress are their means, and any pair of numbers is in the order of the terminations.", "The slab is bare and stoichiometric. A learned potential (PET-OMat, with Tb for Gd) chose its cut and starting positions, from which r²SCAN relaxed it, with its middle held. A reconstruction may have been missed, and no other thickness was tried.", "The remaining notes are on the crystal's structure and ground state.", "r²SCAN can choose the wrong magnetic order in a metal."], "values": {"mean_surface_energy_J_per_m2": 1.54, "work_function_eV": [3.01, 3.12], "mean_tensile_surface_stress_averaged_over_directions_N_per_m": 1.7, "outer_atoms_move_out_from_slab_middle_A": [{"Gd": -0.33}, {"Gd": -0.25}], "moment_within_spheres_of_topmost_atoms_μB": [{"Gd": 7.08}, {"Gd": 7.07}], "their_moment_within_spheres_in_the_crystal_μB": [{"Gd": 7.02}, {"Gd": 7.02}]}, "structure": {"cell": {"a": 4.053, "c": 9.51}, "sites": [["Gd", "2a", 0, 0, 0], ["Co", "2a", 0, 0, 0.3428], ["Si", "2a", 0, 0, 0.5749], ["Si", "4b", 0, 0.5, 0.2419]], "relaxed_in": "r²SCAN", "starting_structure": "a calculated one from the Materials Project", "slab": {"atoms": 60, "thickness_A": 11.2, "surface_cell": {"a": 8.11, "b": 10.34, "gamma": 90.0}}}, "ground_state": {"method": "r²SCAN", "program": "dft", "energy_above_hull_meV_per_atom": 0, "magnetic_order": "antiferromagnetic"}, "notes_on_the_results": {"notes": ["Another cut of this face gives 1.55 J/m², as the mean of its two sides."]}, "run_times": {"this_property": ["The learned potential PET-OMat, first guess at the structure, which DFT may not use (10 atoms): 10 s on 4 vCPUs (AMD EPYC).", "The learned potential PET-OMat, screening and relaxations of candidate slabs, 3 runs (at most 96 atoms): from 37 s (1 face) to 3.3 min (12 faces) on 16 vCPUs (AMD EPYC), summing to 5.0 min.", "r²SCAN relaxation in a fixed cell, 4 runs (spin-polarised, cell with vacuum): from 54 s (30 atoms, 36 k-points, 5 steps) to 6.2 min (60 atoms, 20 k-points, 5 steps) on 16 vCPUs (AMD EPYC), summing to 10 min.", "r²SCAN single point, 8 runs (spin-polarised): from 15 s (10 atoms, 1,372 k-points) to 5.6 min (60 atoms, 42 k-points, cell with vacuum) on 16 vCPUs (AMD EPYC), summing to 12 min.", "Together these used 7.4 vCPU-hours.", "These runs were for 4 cuts of its faces together."]}}